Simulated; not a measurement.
{"formula": "CsCrF3", "space_group": "I4/mcm", "property": "magnetocrystalline anisotropy and orbital moments", "method": {"name": "r²SCAN with spin–orbit coupling, in the projected form, by second variation, without the spins' canting", "program": "dft", "known_error": "Our tests hardly cover such a crystal, and so don't give its error. r²SCAN has no unique form for spins that can tilt. On 60 random magnets with small cells, in the DFT code but with older PAW data and coarser k-meshes, the spin–orbit part in its multicollinear form, which we trust less, differed from the projected form's by a median of 21%, and had the other sign for 6."}, "notes": ["In the calculated order, spins are opposed in all of the Cr–Cr pairs at 4.05 Å and in none at 4.57 Å. The real crystal's pattern can be another.", "Spin–orbit coupling is added to the collinear state by second variation. In r²SCAN the spin moments within atomic spheres are Cr ±3.06 μB. This calculation leaves out the U, so its moments and gap differ from the ground state's. Without spin–orbit coupling, and on a rough k-mesh, the gap is about 2.1 eV.", "The anisotropy is for 0 K, and includes the dipolar energy. We haven't tested the orbital moments against measurements.", "The remaining notes are on the crystal's structure and ground state.", "In our tests on five chlorides and bromides, the gap in r²SCAN with a U was up to 1.5 eV too narrow. We have tested no fluoride, whose gap may be several eV too narrow.", "r²SCAN+U can choose the wrong magnetic order, or give one to a crystal that really has none."], "caution": "Some of these results are doubtful; see the notes after them.", "structure": {"cell": {"a": 6.456, "c": 8.098}, "sites": [["Cs", "4a", 0, 0, 0.25], ["Cr", "4d", 0, 0.5, 0], ["F", "4b", 0, 0.5, 0.25], ["F", "8h", 0.215, 0.715, 0]], "relaxed_in": "r²SCAN+U (U = 1 eV on Cr)", "starting_structure": "a calculated one from the Alexandria database"}, "values": {"anisotropy_constant_MJ_per_m3": -0.44, "anisotropy_energy_meV_per_magnetic_atom": -0.23, "easy_plane_at_right_angles_to": "c", "direction_is_clear_of_the_known_error": null, "orbital_moments_μB": {"spins along c": {"Cr": -0.011}, "spins along a": {"Cr": -0.021}}}, "ground_state": {"method": "r²SCAN+U", "program": "dft", "energy_above_hull_meV_per_atom": 41, "magnetic_order": "antiferromagnetic"}, "notes_on_the_results": {"notes": ["These values may be far off, even in sign, since it is an insulator whose Cr has 4 of one spin's d orbitals, and none of the other's, over 80% full.", "The spins come out lying in the plane at right angles to c. Along c they cost 0.232 meV per magnetic atom more, so K = −0.44 MJ/m³. In our tests on insulators semilocal functionals have missed by as much as this K, so which direction is easiest is in some doubt.", "In meV per magnetic atom, the energy along a less that along c is made of −0.162 from spin–orbit coupling in second variation and −0.071 from the dipolar fields between the atoms (without a sample's shape). Half the change in each element's spin–orbit energy is Cs −0.002, Cr −0.164, F +0.004. That splits what two elements cause together equally between them, and would add up to the first part if second order were exact.", "Orbital moments are means over a site's atoms, projected on orthogonalised (Löwdin) atomic orbitals, in second variation, and positive where parallel to the atom's spin.", "The dipolar part is summed over the spin density of the run without spin–orbit coupling. It leaves out each atom's field on itself, taking an atom to be all the points that lie nearest to it. With touching spheres as the atoms, it would be −0.086 meV per magnetic atom, in place of −0.071.", "In its projected form, r²SCAN sees the spin density only along the direction that is being tested, so a tilt of the spins away from that direction has no exchange field. Symmetry lets the spins cant when they lie along some of these directions. The projected form leaves out the energy of that canting, which can exceed the whole anisotropy, and reverse its sign. Second variation in the multicollinear form, which includes canting but can also give an ion a false anisotropy, above all one of spin ½, would make the whole energy along a less that along c −0.204 meV per magnetic atom, in place of −0.232.", "The finest k-mesh has 256 points, with a smearing of 0.05 eV. The directions are compared by their free energies at that smearing. The PAW data and the cutoff, of 627 eV, are the defaults of the DFT code.", "The remaining notes are on the crystal's structure and ground state.", "The lowest calculated mixture of competing phases rests on the fitted energy of Cr, with which that metal's compounds are usually off by 0.1 eV for each of its atoms, and seldom by over 0.3. Alloys and other metal-rich compounds of Cr are left out in r²SCAN+U, and one of them might lower the mixture."]}, "run_times": {"this_property": ["r²SCAN single point (20 atoms, 32 k-points, spin-polarised): 12 s on 4 vCPUs (Intel Xeon).", "NumPy and SciPy, dipolar sum over the spin density: 12 s on 4 vCPUs (Intel Xeon).", "r²SCAN single point with force-theorem magnetic anisotropy, continued from the converged state, 3 runs (20 atoms, 32 k-points, spin-polarised): from 50 s to 2.9 min (256-point k-mesh for the non-self-consistent bands) on 4 vCPUs (Intel Xeon), summing to 6.0 min.", "Together these used 26 vCPU-minutes."]}}